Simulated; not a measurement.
{"formula": "Ca2NiIr4P3", "space_group": "P-4m2", "property": "electric field gradients and quadrupole couplings", "method": {"name": "r²SCAN", "program": "our DFT code", "known_error": "These runs use our DFT code's usual PAW data, as the ground state did."}, "notes": ["The gradients are for atoms at rest. Vzz is the tensor's principal value of largest size. A coupling is the size of eQVzz/h, for the isotope's tabulated quadrupole moment Q (Stone, IAEA, INDC(NDS)-0833, 2021). A site's number counts its element's sites in the structure's order.", "Spin–orbit coupling is left out, which can move the gradients at and beside Ir. In our tests it moved some heavy elements' by next to nothing, and Bi's in Bi₂Se₃ by over half.", "The gradients are those of the magnetic state, whose order, uneven filling of the orbitals or slight distortion can give a site a gradient or an asymmetry that the structure's symmetry forbids. Where it makes a site's atoms differ, the largest is given. An NQR line leaves out the hyperfine field of that order, which would split it.", "The remaining notes are on the crystal's structure and ground state.", "r²SCAN can give a metal moments that are too large, or that the real one lacks, and can choose the wrong order."], "caution": "Some of these results are doubtful; see the notes after them.", "values": {"sites": {"Ca": {"Vzz_1e21_V_per_m2": -0.96, "asymmetry": 0.84, "isotope": "43Ca", "quadrupole_coupling_size_MHz": 0.946, "highest_NQR_line_MHz": 0.188}, "Ni": {"Vzz_1e21_V_per_m2": 1.32, "asymmetry": 0.0, "isotope": "61Ni", "quadrupole_coupling_size_MHz": 5.18, "highest_NQR_line_MHz": 2.59}, "Ir1": {"Vzz_1e21_V_per_m2": 1.02, "asymmetry": 0.0, "Vzz_axis": "along c", "isotope": "191Ir", "quadrupole_coupling_size_MHz": 20.1, "highest_NQR_line_MHz": 10.0}, "Ir2": {"Vzz_1e21_V_per_m2": 4.89, "asymmetry": 0.0, "Vzz_axis": "along c", "isotope": "191Ir", "quadrupole_coupling_size_MHz": 96.5, "highest_NQR_line_MHz": 48.2}, "Ir3": {"Vzz_1e21_V_per_m2": 22.5, "asymmetry": 0.33, "Vzz_axis": "at right angles to c", "isotope": "191Ir", "quadrupole_coupling_size_MHz": 445, "highest_NQR_line_MHz": 226}, "P1": {"Vzz_1e21_V_per_m2": -0.46, "asymmetry": 0.0}, "P2": {"Vzz_1e21_V_per_m2": -3.81, "asymmetry": 0.22}}}, "structure": {"cell": {"a": 4.066, "c": 9.645}, "sites": [["Ca", "2g", 0, 0.5, 0.2419], ["Ni", "1a", 0, 0, 0], ["Ir", "1c", 0.5, 0.5, 0.5], ["Ir", "1d", 0, 0, 0.5], ["Ir", "2g", 0, 0.5, 0.8707], ["P", "1b", 0.5, 0.5, 0], ["P", "2g", 0, 0.5, 0.6371]], "relaxed_in": "r²SCAN", "starting_structure": "a calculated one from the Alexandria database"}, "ground_state": {"method": "r²SCAN", "program": "our DFT code", "energy_above_hull_meV_per_atom": 46, "magnetic_order": "antiferromagnetic"}, "notes_on_the_results": {"notes": ["At Ir1, a coarser mesh of k-points changes the gradient by 5%.", "By Löwdin's projections in our DFT code, Ir1's d orbitals hold 8.10 electrons, and dxy + dx²−y² − (dxz + dyz)/2 − dz² is −0.24, with z along the axis of Vzz; Ir2's d orbitals hold 8.10 electrons, and dxy + dx²−y² − (dxz + dyz)/2 − dz² is −0.21, with z along the axis of Vzz; Ir3's d orbitals hold 8.14 electrons, and dxy + dx²−y² − (dxz + dyz)/2 − dz² is −0.10, with z along the axis of Vzz. These counts move charge from anions to cations, so they compare only between sites with like neighbours, and to about 0.03 electron. A positive imbalance makes Vzz more positive, but uneven p orbitals, which aren't counted, often outweigh it.", "The gradient at Ir1, Ir2 and Ir3 is less sure than the known error says.", "The gradient at Ni is less sure than the known error says. In our repeats of gradients over 0.3 × 10²¹ V/m² that passed our other checks, our DFT code's and VASP's sizes differed by over a quarter at 17 of 48 sites of Ni, against 4% of the sites of most other elements.", "At Ca, Ni, P1 and P2, a coarser mesh of k-points may change the gradient by up to a quarter, or by 0.04 × 10²¹ V/m² where it is small.", "Where the asymmetry is near 1, Vzz's sign and axis say little."]}, "run_times": {"this_property": ["Our DFT code, r²SCAN single point with electric field gradients (20 atoms, 576 k-points, spin-polarised): 2.5 min on 16 vCPUs (Intel Xeon).", "Our DFT code, r²SCAN single point with electric field gradients on a coarser k-mesh as a check (20 atoms, 288 k-points, spin-polarised): 7.7 min on 4 vCPUs (Intel Xeon).", "Our DFT code, r²SCAN single point (20 atoms, 288 k-points, spin-polarised): 55 s on 16 vCPUs (AMD EPYC).", "Together these used 85 vCPU-minutes."]}}